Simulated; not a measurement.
{"formula": "Cr5SiB2", "space_group": "I4/mcm", "property": "altermagnetism and spin splitting", "method": {"name": "r²SCAN", "program": "dft", "known_error": "Its classing of a given order agreed with a second analysis for all 137 antiferromagnets in our tests, so it is as sure as the calculated order and structure."}, "notes": ["The remaining notes are on the crystal's structure and ground state.", "r²SCAN puts the magnetic metals Cr, Fe and Co too low in energy beside many of their compounds, so one that has been made can seem unstable, most of all where that element is among its competing phases.", "r²SCAN can give a metal moments that are too large, or that the real one lacks, and can choose the wrong order."], "structure": {"cell": {"a": 5.675, "c": 10.379}, "sites": [["Cr", "4c", 0, 0, 0], ["Cr", "16l", 0.1695, 0.6695, 0.1358], ["Si", "4a", 0, 0, 0.25], ["B", "8h", 0.3821, 0.8821, 0]], "relaxed_in": "r²SCAN", "starting_structure": "a calculated one from the Materials Project"}, "values": {"is_altermagnet": false, "largest_spin_moment_within_a_sphere_μB": 1.62, "best_other_order_less_best_altermagnet_meV_per_magnetic_atom": -19}, "ground_state": {"method": "r²SCAN", "program": "dft", "energy_above_hull_meV_per_atom": 27, "magnetic_order": "antiferromagnetic"}, "notes_on_the_results": {"notes": ["In the calculated order, spins are opposed in all of the Cr1–Cr2 pairs at 2.54 Å and in all of the Cr2–Cr2 pairs at 2.70 Å. An element's sites are numbered as they come in the structure. The real crystal's pattern can be another.", "It isn't an altermagnet, since a translation takes one spin's atoms to the other's, which makes the two spins' bands the same at every k-point. Of the orders that were searched, the best altermagnet lies 19 meV per Cr higher. That compares the best order of each sort on the structure and k-points of the search's rougher runs, and so leaves out what each gains by relaxing."]}}